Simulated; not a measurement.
{"formula": "YRhPdSn", "space_group": "F-43m", "property": "orbital make-up of the electronic states", "method": {"name": "r²SCAN, with Löwdin's projections of the states", "program": "our DFT code", "known_error": "In our tests on 61 crystals, our DFT code and VASP agreed within 0.05 eV on a centre and 1 point on a share nine times in ten, but another choice of orbitals often changes a share by 10 to 60% of itself, and typically moves a centre by 0.1 eV, or by 0.3 for an early metal's d and 0.7 for a metal's p."}, "notes": ["Our DFT code projects the states on free atoms' orbitals, made orthogonal by Löwdin's method, and our own script averages over energy, so counts and shares are approximate.", "A shell's centre is the mean energy of the middle 80% of its filled states, over all its element's atoms, and its marks are the means around their 10% and 90% points. Its count includes its share of the bonds, so a formally empty shell has one too.", "Energies are from the Fermi level, and states are counted down to −12 eV, or −17 for Y 4d, Sn 5s and Sn 5p. A shell may have gaps between its marks, so its centre is a mean and needn't be a level. Weight in a distant band can pull a mark far out, and the centre too.", "Densities of states are of both spins, and are converged to about 5%, except beside narrow peaks and in dips. Those at the Fermi level are averaged over about 0.1 eV, so beside a steep edge they take in its tail.", "The rest of the states lies in shells that aren't named, such as most elements' outer s, or in no orbital, as between the atoms. Most metals' empty p shells aren't projected on, so their neighbours' counts and shares take in part of that weight.", "The d shell of Y is wide enough to take in part of the neighbours' states, so its weight in the filled states and at the Fermi level can be too high.", "These states are calculated without spin–orbit coupling, which would split Sn 5p."], "structure": {"cell": {"a": 6.682}, "sites": [["Y", "4a", 0, 0, 0], ["Rh", "4c", 0.25, 0.25, 0.25], ["Pd", "4d", 0.75, 0.75, 0.75], ["Sn", "4b", 0.5, 0.5, 0.5]], "relaxed_in": "r²SCAN", "starting_structure": "a calculated one from the Alexandria database"}, "values": {"filled_shells": {"Y 4d": {"electrons_per_atom": 2.1, "centre_eV": -2.94, "lower_mark_eV": -6.4, "upper_mark_eV": -0.5}, "Rh 4d": {"electrons_per_atom": 8.5, "centre_eV": -2.24, "lower_mark_eV": -3.9, "upper_mark_eV": -1.0}, "Pd 4d": {"electrons_per_atom": 9.3, "centre_eV": -3.43, "lower_mark_eV": -4.5, "upper_mark_eV": -1.9}, "Sn 5s": {"electrons_per_atom": 1.3, "centre_eV": -8.17, "lower_mark_eV": -9.0, "upper_mark_eV": -3.4}, "Sn 5p": {"electrons_per_atom": 2.8, "centre_eV": -3.38, "lower_mark_eV": -5.1, "upper_mark_eV": -0.5}}, "states_at_the_fermi_level_per_eV_per_atom": 0.59, "mean_states_per_eV_per_atom_in_ranges_from_the_fermi_level": {"−1.5 to 0 eV": 0.55, "−0.3 to 0 eV": 0.69, "0 to 0.3 eV": 0.54, "0 to 1.5 eV": 0.41}, "shares_at_the_fermi_level_percent": {"Rh 4d": 33, "Sn 5p": 23, "Y 4d": 19, "Pd 4d": 13, "Sn 5s": 2, "the rest": 9}, "states_at_the_fermi_level_per_eV_per_atom_of_its_element": {"Y 4d": 0.44, "Rh 4d": 0.79, "Pd 4d": 0.32, "Sn 5s": 0.049, "Sn 5p": 0.54}}, "ground_state": {"method": "r²SCAN", "program": "our DFT code", "energy_above_hull_meV_per_atom": 70, "magnetic_order": "none"}, "notes_on_the_results": {"notes": ["Within 1.5 eV of the Fermi level the density of states, per eV and atom and averaged over about 0.1 eV, is highest (1.02) at the lower end of that range. Within 1.5 eV of the Fermi level it is lowest (0.14) at −0.85 eV."]}, "run_times": {"this_property": ["Our DFT code, r²SCAN single point with density of states (4 atoms, 9×9×9 k-mesh, 17×17×17 k-mesh for the density of states): 19 s on 4 vCPUs (AMD EPYC)."]}}